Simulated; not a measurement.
{"formula": "LaFeO2(O2)", "space_group": "P-1", "property": "Bader charges", "method": {"name": "r²SCAN+U (U = 2.5 eV on Fe), with Bader's analysis of the density", "program": "our DFT code", "known_error": "In our tests on over 100 crystals, our DFT code's and VASP's mean charges of an element differed by 0.01 e in the median, and by about 0.3 e at most, in perchlorates, where our DFT code's match a calculation with all the electrons."}, "notes": ["Sites are numbered by element in the order of the structure's list, and are given only where an element's atoms differ by 0.05 e or more.", "A Bader charge is not an oxidation state: in a salt it's usually smaller, and in an alloy it also counts how the atoms share the space.", "Our own script averages the atoms' charges, and gives any maximum of the density on a bond between two like atoms of a non-metal or metalloid to those atoms.", "The remaining notes are on the crystal's structure and ground state.", "In our tests on oxides, the gap in r²SCAN with a U missed measured ones by 0.5 eV on average, and was about as often too wide as too narrow.", "r²SCAN+U can choose the wrong magnetic order, or give one to a crystal that really has none."], "caution": "The crystal's structure or ground state is in some doubt; see the notes after the results.", "structure": {"cell": {"a": 3.875, "b": 4.012, "c": 5.809, "alpha": 73.46, "beta": 76.09, "gamma": 65.32}, "sites": [["La", "1a", 0, 0, 0], ["Fe", "1h", 0.5, 0.5, 0.5], ["O", "2i", 0.0115, 0.1627, 0.5276], ["O", "2i", 0.3793, 0.3915, 0.8301]], "relaxed_in": "r²SCAN+U (U = 2.5 eV on Fe)", "starting_structure": "a calculated one from the Alexandria database"}, "values": {"mean_charges_e": {"La": 2.21, "Fe": 1.65, "O": -0.97}, "charges_of_unlike_sites_e": {"O1": -0.66, "O2": -1.28}, "mean_basin_volumes_Å3": {"La": 18.2, "Fe": 9.2, "O": 12.6}}, "ground_state": {"method": "r²SCAN+U", "program": "our DFT code", "energy_above_hull_meV_per_atom": 234, "magnetic_order": "antiferromagnetic"}, "notes_on_the_results": {"notes": ["The remaining notes are on the crystal's structure and ground state.", "Started from a learned potential's guess instead, DFT relaxes the crystal into another form, with space group C2/m and 12.84 Å³ per atom, which is 32 meV per atom lower, and which the energy above the hull doesn't count."]}, "run_times": {"this_property": ["Our DFT code, r²SCAN+U single point with Bader charges (12 atoms, 270 k-points, spin-polarised): 30 s on 16 vCPUs (AMD EPYC)."]}}